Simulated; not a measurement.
{"formula": "SbSeI", "space_group": "Pnma", "property": "the electronic and static permittivities, Born charges and optical vibrations at Γ", "method": {"name": "the dielectric response, starting from the crystal as relaxed in r²SCANh", "program": "our DFT code", "run_in": "r²SCANh", "by_quantity": ["birefringence: r²SCANh, of the electrons alone, at long wavelengths; in size", "refractive index: r²SCANh, of the electrons alone, at long wavelengths"], "in_general": "Perturbation theory gives the electronic permittivity and, except in most magnets, the Born charges. Where it can't take the ground state's functional, another stands in. Harmonic vibrations give the ions' part. Against measurements, r²SCAN's electronic permittivity was typically 5% off (HSE06's 2%), at worst 31% high or 66% low, and the top frequency 3%. Across 120 crystals, r²SCAN's static permittivity was typically 4% off below 20, and 21% above. Our DFT code gives the electrons' response and force constants. A repeat uses VASP. Our own scripts take slopes where runs give only forces or Berry phases, impose symmetry and sum rules, find the modes, and apply Gonze and Lee's formulas.", "caveats": ["Our DFT code calculated the response to a field and the vibrations at Γ by perturbation theory in r²SCANh, for the relaxed crystal. The force constants come from a coarser k-mesh than usual, and are corrected by the change that r²SCAN shows between the two. The field's k-mesh was a little too coarse. So the response is corrected by two thirds of the change that r²SCAN shows from that mesh to a converged one, since HSE06's electronic permittivity changed by about that share in our tests.", "Those differ slightly, which adds to the error of any difference between the runs, and can by itself fail a check."]}, "caution": "Some of these results are doubtful; see the notes after them.", "values": {"electronic_permittivity": 8.37, "static_permittivity": null, "refractive_index": 2.894, "birefringence": 0.998, "lowest_optical_vibration_at_Γ_in_cm⁻¹": 12, "highest_vibration_at_Γ_without_the_longitudinal_shift_in_cm⁻¹": 228, "highest_vibration_at_Γ_with_the_longitudinal_shift_in_cm⁻¹": 231}, "structure": {"cell": {"a": 9.069, "b": 4.167, "c": 10.736}, "sites": [["Sb", "4c", 0.1057, 0.25, 0.1291], ["Se", "4c", 0.3386, 0.25, 0.4591], ["I", "4c", 0.0186, 0.25, 0.6803]], "relaxed_in": "r²SCANh", "starting_structure": "a measured one from the Crystallography Open Database"}, "notes_on_the_results": {"notes": ["Our DFT code calculated the response to a field and the vibrations at Γ by perturbation theory in r²SCANh, for the relaxed crystal. The force constants come from a coarser k-mesh than usual, and are corrected by the change that r²SCAN shows between the two. The field's k-mesh was a little too coarse. So the response is corrected by two thirds of the change that r²SCAN shows from that mesh to a converged one, since HSE06's electronic permittivity changed by about that share in our tests. Uncorrected, its mean is 8.34.", "Electronic permittivity ε∞, with the ions held: 5.75 along a, 11.53 along b and 7.85 along c, with a mean of 8.37. Well below the gap and above the vibrations, the mean gives a refractive index of 2.894, and the birefringence is 0.998.", "Born charges in e, as means over directions: Sb +3.98 (principal values +1.54, +3.50 and +6.91), Se −1.83 (principal values −3.56, −1.51 and −0.42), I −2.15 (principal values −3.35, −2.50 and −0.61).", "The static permittivity is too unsure to count as a result. A polar vibration, at 12 cm⁻¹, is too near zero to tell whether the crystal would distort, since for such a vibration a real frequency under 20 cm⁻¹ can't be told from an imaginary one. As calculated, the static permittivity would be 7.52 along a, 1794 along b and 15.4 along c, with a mean of 606. The polar vibrations' mean frequency, weighted by what each adds and taken over inverse squares, is only roughly 12 cm⁻¹.", "Optical vibrations at Γ, without the longitudinal shift, run from 12 to 228 cm⁻¹, and number 33. The lowest one's kinetic energy is 57% Sb and 42% I, and the highest one's 59% Se and 41% Sb. With the field that a long polar wave brings, the highest frequency in any direction is 231 cm⁻¹."], "on_the_method": {"caveats": ["The static permittivity is too unsure to count as a result. A polar vibration, at 12 cm⁻¹, is too near zero to tell whether the crystal would distort, since for such a vibration a real frequency under 20 cm⁻¹ can't be told from an imaginary one."]}}, "run_times": {"this_calculation": ["Our DFT code, r²SCANh DFPT Γ-point phonons with their ground state (12 atoms, 8 k-points): 8.3 min on 16 vCPUs (AMD EPYC).", "Our DFT code, r²SCAN DFPT Γ-point phonons with their ground state (12 atoms, 8 k-points): 34 s on 4 vCPUs (AMD EPYC).", "Our DFT code, r²SCAN DFPT Γ-point phonons with their ground state (12 atoms, 40 k-points): 49 s on 16 vCPUs (Intel Xeon).", "Our DFT code, r²SCANh single point (12 atoms, 12 k-points): 26 s on 16 vCPUs (AMD EPYC).", "Our DFT code, r²SCANh DFPT permittivity and Born charges with their ground state (12 atoms, 12 k-points): 9.0 min on 16 vCPUs (AMD EPYC).", "Our DFT code, r²SCANh DFPT permittivity and Born charges with their ground state (12 atoms, 63 k-points): 1.8 h on 32 vCPUs (AMD EPYC).", "Our DFT code, r²SCAN DFPT permittivity and Born charges with their ground state (12 atoms, 12 k-points): 2.9 min on 4 vCPUs (AMD EPYC).", "Our DFT code, r²SCAN DFPT permittivity and Born charges with their ground state (12 atoms, 63 k-points): 2.1 min on 16 vCPUs (AMD EPYC).", "Our DFT code, r²SCAN DFPT permittivity and Born charges with their ground state (12 atoms, 40 k-points, further k-points of its own for the field's response): 18 s on 16 vCPUs (AMD EPYC).", "Together these used 65 vCPU-hours."]}}